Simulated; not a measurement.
{"formula": "LaMnIrSi2", "space_group": "I-4m2", "property": "magnetic moments under pressure", "method": {"name": "r²SCAN, from cells of slightly less and more volume with the shape and atoms relaxed, at 0 K", "program": "dft", "known_error": "In our tests of r²SCAN on three strongly magnetic metals, the net moment's fall with pressure was within 12% of the measured one in two of them, but three times too small in YFe₂, and in 29 crystals whose d ln m/d ln V was 1 or more, another meta-GGA found no magnetic order in half, and typically differed by a factor of two in the rest."}, "notes": ["The values leave out spin–orbit coupling.", "The remaining notes are on the crystal's structure and ground state.", "r²SCAN can give a metal moments that are too large, or that the real one lacks, and can choose the wrong order."], "values": {"log_moment_slope_with_log_volume": 0.77, "hydrostatic_bulk_modulus_GPa": 128}, "structure": {"cell": {"a": 4.09, "c": 10.578}, "sites": [["La", "2a", 0, 0, 0], ["Mn", "2c", 0, 0.5, 0.25], ["Ir", "2d", 0, 0.5, 0.75], ["Si", "4e", 0, 0, 0.3779]], "relaxed_in": "r²SCAN", "starting_structure": "a calculated one from the Open Quantum Materials Database"}, "ground_state": {"method": "r²SCAN", "program": "dft", "energy_above_hull_meV_per_atom": 0, "magnetic_order": "antiferromagnetic"}, "notes_on_the_results": {"notes": ["With 2% less and more volume (steps of 0.02 in ln V), and the shape and atoms relaxed, in the same magnetic order, the pressure changes by +2.69 and −2.44 GPa, which is a bulk modulus of 128 GPa. Each 1% of volume changes a by 0.31% and c by 0.39%.", "The integral of the spin density's size, which is 0.83 μB per atom, changes by −1.58% when squeezed and by +1.48% when stretched, so d ln m/d ln V is 0.77."]}, "run_times": {"this_property": ["r²SCAN relaxation in a fixed cell, 7 runs (10 atoms, 540 k-points, spin-polarised): from 52 s (2 steps) to 83 s (4 steps) on 16 vCPUs, summing to 7.5 min."]}}